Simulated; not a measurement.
{"formula": "SrMgB2O5", "space_group": "P2_1/c", "property": "spin–orbit splittings at the band edges", "method": {"name": "r²SCAN with spin–orbit coupling", "program": "dft", "known_error": "In our tests on 11 semiconductors with no atom heavier than tellurium, r²SCAN's split-off energies were typically 5% under the measured ones (in Carrier and Wei, arXiv:cond-mat/0403409), while its gaps are usually too narrow, and its spin splittings have had only one test against measurement (Sakano et al., arXiv:1205.3005)."}, "notes": ["The bands, and so the gap, were made self-consistent with spin–orbit coupling, with no atom moved.", "The crystal has an inversion, which with time reversal keeps every level twofold, so no band's spins are split.", "Coordinates of k are in the reciprocal axes of the conventional cell.", "The remaining notes are on the crystal's structure and ground state.", "The gap in r²SCAN is typically 20 to 30% too narrow, by our tests."], "values": {"r²SCAN_gap_without_the_coupling_eV": 5.52, "r²SCAN_gap_with_the_coupling_eV": 5.52, "valence_top_at": "near k = (0.33, 0, −0.08)", "conduction_bottom_at": "Γ", "valence_spin_splitting_meV": 0, "valence_spin_splitting_coefficient_α_eV_Å": 0, "conduction_spin_splitting_meV": 0, "conduction_spin_splitting_coefficient_α_eV_Å": 0}, "structure": {"cell": {"a": 6.466, "b": 5.333, "c": 12.036, "beta": 102.59}, "sites": [["Sr", "4e", 0.1852, 0.1097, 0.1905], ["Mg", "4e", 0.347, 0.5857, 0.3945], ["B", "4e", 0.183, 0.0904, 0.4325], ["B", "4e", 0.3558, 0.6334, 0.1172], ["O", "4e", 0.1281, 0.1817, 0.8845], ["O", "4e", 0.1514, 0.6226, 0.8699], ["O", "4e", 0.2849, 0.082, 0.5493], ["O", "4e", 0.3774, 0.6036, 0.2303], ["O", "4e", 0.3978, 0.6493, 0.5666]], "relaxed_in": "r²SCAN", "starting_structure": "a calculated one from the Materials Project"}, "ground_state": {"method": "r²SCAN", "program": "dft", "energy_above_hull_meV_per_atom": 0, "magnetic_order": "none"}, "notes_on_the_results": {"notes": ["Without the coupling, neither edge is a threefold level that lies clear of the other bands, so no split-off energy is given."]}, "run_times": {"this_property": ["r²SCAN+SOC single point with band energies (36 atoms, 24 k-points, with a search for the band edges over many further k-points): 30 s on 16 vCPUs (AMD EPYC)."]}}